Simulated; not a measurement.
{"formula": "C15H13N3", "space_group": "P2_1", "property": "effective masses", "method": {"name": "r²SCAN+rVV10 without spin–orbit coupling or phonons, as the bare bands' conductivity masses, averaged over each edge's carriers at 300 K", "program": "The DFT code and BoltzTraP2 26.3.1"}, "notes": ["A carrier's mass is the harmonic mean over directions.", "The distance to the next band is the least at one k-point, among the states within 0.1 eV of the edge.", "A density-of-states mass gives the effective density of states at 300 K, and can lie under the conductivity mass where a band isn't parabolic.", "Values are capped at 50 mₑ. A heavier mass is only rough, and the interpolation's noise can make it far too light.", "Coordinates of k are in the reciprocal axes of the conventional cell.", "The remaining notes are on the crystal's structure and ground state.", "In a crystal of molecules, the gap in r²SCAN+rVV10 was typically 35 to 45% narrower than by G₀W₀ in our tests."], "caution": "Some of these results are doubtful; see the notes after them.", "values": {"electron_mass_mₑ": 4.2, "electron_masses_by_direction_mₑ": {"along b": 3.1, "at 4° from the normal to the bc plane": 3.7, "at 4° from c": 8.2}, "electron_density_of_states_mass_mₑ": 3.2, "effective_density_of_conduction_states_at_300_K_per_cm3": 1.4e+20, "conduction_bottom_at": "Γ", "distance_to_the_next_conduction_band_eV": 0.0, "hole_mass_mₑ": 13, "hole_masses_by_direction_mₑ": {"along a": 6.8, "along b": 11, "normal to the ab plane": "over 50"}, "hole_density_of_states_mass_mₑ": 8.3, "effective_density_of_valence_states_at_300_K_per_cm3": 6e+20, "valence_top_at": "zone-boundary point k = (0.5, 0, −0.5)", "distance_to_the_next_valence_band_eV": 0.04}, "structure": {"cell": {"a": 7.809, "b": 5.607, "c": 13.466, "beta": 99.9}, "sites": [["C", "2a", 0.0251, 0, 0.323], ["C", "2a", 0.052, 0.9266, 0.589], ["C", "2a", 0.1141, 0.3869, 0.3905], ["C", "2a", 0.1528, 0.1733, 0.3466], ["C", "2a", 0.1408, 0.5393, 0.6562], ["C", "2a", 0.1537, 0.9604, 0.9808], ["C", "2a", 0.1668, 0.8062, 0.9014], ["C", "2a", 0.1802, 0.7526, 0.6121], ["C", "2a", 0.2332, 0.9041, 0.0784], ["C", "2a", 0.2605, 0.5948, 0.9205], ["C", "2a", 0.3285, 0.6927, 0.0978], ["C", "2a", 0.3416, 0.5389, 0.0176], ["C", "2a", 0.3602, 0.797, 0.5901], ["C", "2a", 0.4124, 0.631, 0.1998], ["C", "2a", 0.4879, 0.4184, 0.2366], ["H", "2a", 0.0558, 0.8341, 0.2885], ["H", "2a", 0.0819, 0.0919, 0.5538], ["H", "2a", 0.0795, 0.1241, 0.9671], ["H", "2a", 0.1036, 0.8491, 0.8253], ["H", "2a", 0.2139, 0.522, 0.4094], ["H", "2a", 0.2198, 1.0228, 0.1402], ["H", "2a", 0.2404, 0.4035, 0.6728], ["H", "2a", 0.2813, 0.138, 0.3303], ["H", "2a", 0.2705, 0.4722, 0.8595], ["H", "2a", 0.3569, 0.8834, 0.5172], ["H", "2a", 0.4162, 0.3753, 0.0309], ["H", "2a", 0.4325, 0.6302, 0.5911], ["H", "2a", 0.4957, 0.7478, 0.7973], ["N", "2a", 0.4272, 0.7868, 0.2785], ["N", "2a", 0.4574, 0.9583, 0.6645], ["N", "2a", 0.4941, 0.1821, 0.6395]], "relaxed_in": "r²SCAN+rVV10", "starting_structure": "a measured one from the Crystallography Open Database"}, "ground_state": {"method": "r²SCAN+rVV10", "program": "dft", "energy_above_hull_meV_per_atom": 213, "magnetic_order": "none"}, "notes_on_the_results": {"notes": ["Holes, whose edge lies at the zone-boundary point k = (0.5, 0, −0.5): 6.78 mₑ along a, 11.3 along b and 440 normal to the ab plane, with a harmonic mean of 12.6. Their density-of-states mass, with all bands and valleys, is 8.30 mₑ. At the edge's own wavevector, the next band lies 0.34 eV lower. Among the states within 0.1 eV of the edge, that vertical distance falls to about 0.04 eV.", "HSE06 puts the valence top at zone-boundary point k = (0.5, 0, 0), so the holes' masses may differ from these.", "The remaining notes are on the crystal's structure and ground state.", "Its volume ends 7% smaller than in the measured structure from which it began. The calculation leaves out thermal and zero-point expansion."], "on_the_method": {"known_error": "We have no test on crystals of molecules or on bands as narrow as its electrons' and holes', whose masses depend strongly on the functional, and whose real carriers often hop as small polarons."}}, "run_times": {"this_property": ["r²SCAN+rVV10 single point with band energies, 5 runs (62 atoms, 18 k-points): from 30 s (bands at 33 k-points) to 2.4 min (bands at 320 k-points) on 16 vCPUs (Intel Xeon), summing to 8.7 min.", "BoltzTraP2, band interpolation and Boltzmann transport (62 atoms, 8 bands, 339 irreducible k-points): 3 s on 4 vCPUs (Intel Xeon).", "Together these used 2.3 vCPU-hours."]}}